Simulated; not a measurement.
{"formula": "BiAtCl4", "space_group": "C2/c", "property": "Bader charges", "method": {"name": "r²SCAN+rVV10, with Bader's analysis of the density", "program": "our DFT code", "known_error": "In our tests on over 100 crystals, our DFT code's and VASP's mean charges of an element differed by 0.01 e in the median, and by about 0.3 e at most, in perchlorates, where our DFT code's match a calculation with all the electrons."}, "notes": ["Sites are numbered by element in the order of the structure's list, and are given only where an element's atoms differ by 0.05 e or more.", "A Bader charge is not an oxidation state: in a salt it's usually smaller, and in an alloy it also counts how the atoms share the space.", "Our own script averages the atoms' charges, and gives any maximum of the density on a bond between two like atoms of a non-metal or metalloid to those atoms.", "The values leave out spin–orbit coupling.", "The remaining notes are on the crystal's structure and ground state.", "Nearly all the compounds of At from which the hull is built are copies of like elements' compounds, so a missing competing phase is likelier than usual.", "Spin–orbit coupling, left out unless a result names it, is strong in At. In our r²SCAN tests it raised four astatides' formation energies by 0.2 eV per At atom, lowered KAtF₄'s by as much, and narrowed the astatides' gaps by up to 0.9 eV.", "Without spin–orbit coupling, the gap in r²SCAN+rVV10 of a compound of Pb, Bi or Po can be far wider than the real one, as it is in PbTe and Bi₂Te₃.", "With spin–orbit coupling a gap in r²SCAN+rVV10 is usually too narrow, so it needn't be nearer the real one than the gap without."], "structure": {"cell": {"a": 7.85, "b": 17.862, "c": 6.803, "beta": 98.17}, "sites": [["Bi", "4e", 0, 0.0566, 0.25], ["At", "4e", 0, 0.6605, 0.25], ["Cl", "8f", 0.1746, 0.166, 0.0852], ["Cl", "8f", 0.2066, 0.0482, 0.6063]], "relaxed_in": "r²SCAN+rVV10", "starting_structure": "a guess, made by putting other elements into another crystal's structure, with its cell estimated from like compounds, by learned potentials and a fit to DFT's volumes"}, "values": {"mean_charges_e": {"Bi": 1.74, "At": 0.47, "Cl": -0.55}, "charges_of_unlike_sites_e": {"Cl1": -0.52, "Cl2": -0.59}, "mean_basin_volumes_Å3": {"Bi": 20.4, "At": 48.5, "Cl": 32.8}}, "ground_state": {"method": "r²SCAN+rVV10", "program": "our DFT code", "energy_above_hull_meV_per_atom": 76, "magnetic_order": "none"}, "notes_on_the_results": {"notes": ["The basins leave out 15% of the cell, where the density is under 0.001 electrons per bohr³."]}, "run_times": {"this_property": ["Our DFT code, r²SCAN+rVV10 single point with Bader charges (12 atoms, 90 k-points): 22 s on 16 vCPUs (Intel Xeon)."]}}